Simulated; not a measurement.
{"formula": "K2CuCl2F2", "space_group": "Cmce", "property": "orbital make-up of the electronic states", "method": {"name": "r²SCAN+U (U = 3 eV on Cu), with Löwdin's projections of the states", "program": "our DFT code", "known_error": "In our tests on eleven compounds of Cr to Ni, VASP's U, which acts on other orbitals than our DFT code's, gave the d states 1 to 9 points more of the valence edge, in one made the lowest empty state another band's, and moved the d states' centre up by up to 0.4 eV and the anion's p down by up to 0.6 in the five where those were compared, while another choice of orbitals often changes a share by 10 to 60% of itself."}, "notes": ["Our DFT code projects the states on free atoms' orbitals, made orthogonal by Löwdin's method, and our own script averages over energy, so counts and shares are approximate.", "A shell's centre is the mean energy of the middle 80% of its filled states, over all its element's atoms, and its marks are the means around their 10% and 90% points. Its count includes its share of the bonds, so a formally empty shell has one too.", "What a shell has below the lowest energy that is counted, as in the 2s bands of N, O and F, is left out, so its count can be short.", "Energies are from the valence-band top, and states are counted down to −12 eV, or −17 for K 3p. A shell may have gaps between its marks, so its centre is a mean and needn't be a level. Weight in a distant band can pull a mark far out, and the centre too.", "The U lowers the filled states of the shell that it acts on and raises the empty ones, so these figures depend on its size.", "The shares of the highest filled and the lowest empty state are means over any states that are degenerate with them. Those within 0.3 eV can differ, since a flatter band nearby can outweigh that state.", "The rest of the states lies in shells that aren't named, such as most elements' outer s, or in no orbital, as between the atoms. Most metals' empty p shells aren't projected on, so their neighbours' counts and shares take in part of that weight.", "The remaining notes are on the crystal's structure and ground state.", "In our tests on five chlorides and bromides, the gap in r²SCAN with a U was up to 1.5 eV too narrow. We have tested no fluoride, whose gap may be several eV too narrow.", "r²SCAN+U can choose the wrong magnetic order, or give one to a crystal that really has none."], "caution": "The crystal's structure or ground state is in some doubt; see the notes after the results.", "structure": {"cell": {"a": 14.712, "b": 6.18, "c": 6.18}, "sites": [["K", "8d", 0.3779, 0, 0], ["Cu", "4a", 0, 0, 0], ["Cl", "8d", 0.1581, 0, 0], ["F", "8f", 0, 0.2174, 0.2174]], "relaxed_in": "r²SCAN+U (U = 3 eV on Cu)", "starting_structure": "a calculated one from the Materials Project"}, "values": {"filled_shells": {"K 3p": {"electrons_per_atom": 6.0, "centre_eV": -10.97, "lower_mark_eV": -11.1, "upper_mark_eV": -10.9}, "Cu 3d": {"electrons_per_atom": 9.2, "centre_eV": -3.04, "lower_mark_eV": -4.7, "upper_mark_eV": -1.1}, "Cl 3p": {"electrons_per_atom": 5.7, "centre_eV": -1.08, "lower_mark_eV": -2.9, "upper_mark_eV": -0.5}, "F 2p": {"electrons_per_atom": 5.8, "centre_eV": -2.65, "lower_mark_eV": -4.4, "upper_mark_eV": -1.2}}, "shares_within_0.3_eV_of_the_valence_band_top_percent": {"Cl 3p": 55, "F 2p": 24, "Cu 3d": 19, "the rest": 2}, "shares_within_0.3_eV_of_the_conduction_band_bottom_percent": {"Cu 3d": 67, "Cl 3p": 17, "F 2p": 12, "the rest": 4}, "shares_of_the_highest_filled_state_percent": {"Cl 3p": 60, "Cu 3d": 19, "F 2p": 19, "the rest": 2}, "shares_of_the_lowest_empty_state_percent": {"Cu 3d": 67, "Cl 3p": 19, "F 2p": 10, "the rest": 4}, "other_spins_edge_below_the_valence_band_top_eV": 0.32, "other_spins_edge_above_the_conduction_band_bottom_eV": 3.19, "top_and_bottom_have_opposite_spins": true}, "ground_state": {"method": "r²SCAN+U", "program": "our DFT code", "energy_above_hull_meV_per_atom": 0, "magnetic_order": "ferromagnetic", "kind_of_order_is_decided_in_this_method": false}, "notes_on_the_results": {"notes": ["The highest energy at which K 3p holds most of the states is −10.83 eV, and the next band begins 5.00 eV above that.", "The remaining notes are on the crystal's structure and ground state.", "The magnetic order is undecided, since the lowest states are too close to rank with confidence.", "The electrons with a U may settle in several states, and this is the lowest that a search found in this cell."]}, "run_times": {"this_property": ["Our DFT code, r²SCAN+U single point with density of states (14 atoms, 100 k-points, 900-point k-mesh for the density of states, spin-polarised): 30 s on 16 vCPUs (AMD EPYC)."]}}